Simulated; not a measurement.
{"formula": "Ag2GaSbSe4", "space_group": "I-4", "property": "second-order optical susceptibility", "method": {"name": "r²SCAN perturbation theory to third order, for the electrons at low frequency with the ions held, on the structure from r²SCAN+rVV10", "program": "The DFT code, with our own scripts for the figures over directions", "known_error": "In our tests on CdTe, ZnGeP₂, GaAs and ZnO, whose gaps in r²SCAN are under 1.5 eV, the largest entries were 1.2, 1.2, 1.35 and 3.2 times those measured with infrared light (ZnO's by Zu et al., arXiv:2304.14532), and a smaller entry was far rougher."}, "notes": ["The response has local fields but no excitons, and keeps r²SCAN's own gap, which is about 1.1 eV on its k-mesh, though a mesh can miss the band edges.", "d is half of χ⁽²⁾, in Voigt's notation with x, y and z along a, b and c. Symmetry, and Kleinman's at low frequency, gives the entries that aren't listed, and all change sign in the inverted crystal.", "A powder's d is Kurtz and Perry's root mean square over orientations, which ignores phase matching. The largest d is a size, without its sign.", "The values leave out spin–orbit coupling.", "The remaining notes are on the crystal's structure and ground state.", "r²SCAN+rVV10 puts Cu's and Ag's filled d levels too high, so such a compound's gap is typically 0.6 to 1.1 eV too narrow, and can close."], "caution": "Some of these results are doubtful; see the notes after them.", "structure": {"cell": {"a": 6.054, "c": 11.974}, "sites": [["Ag", "2a", 0, 0, 0], ["Ag", "2c", 0, 0.5, 0.25], ["Ga", "2b", 0, 0, 0.5], ["Sb", "2d", 0, 0.5, 0.75], ["Se", "8g", 0.2224, 0.2441, 0.3869]], "relaxed_in": "r²SCAN+rVV10", "starting_structure": "a calculated one from the Alexandria database"}, "values": {"powder_d_pm_per_V": 48.6, "largest_d_with_pump_and_harmonic_polarised_alike_pm_per_V": 66.3, "light_polarised_for_that_d": "at θ = 55° from z and φ = −27° from x", "d_pm_per_V": {"d14": -46.3, "d31": 34.0}, "refractive_indices_for_light_polarised": {"across c": 3.021, "along c": 3.108}, "miller_ratio_pm_per_V": 0.085}, "ground_state": {"method": "r²SCAN+rVV10", "program": "dft", "energy_above_hull_meV_per_atom": 125, "magnetic_order": "none"}, "notes_on_the_results": {"notes": ["Miller's ratio is the powder's d over the cube of the mean linear susceptibility. The run bounds its own numerical error at 0.08 pm/V in an entry of d.", "A polar vibration, at 19i cm⁻¹, is too near zero to tell whether the crystal would distort."]}, "run_times": {"this_property": ["r²SCAN DFPT Raman tensors and χ⁽²⁾ with their ground state (8 atoms, 4×4×4 k-mesh, 6×6×6 k-mesh for the density and further k-points of its own for the field's response): 4.3 min on 16 vCPUs (Intel Xeon)."]}}